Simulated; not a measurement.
{"formula": "CeCdTl", "space_group": "P6_3/mmc", "property": "magnetic moments under pressure", "method": {"name": "r²SCAN, from cells of slightly less and more volume with the shape and atoms relaxed, at 0 K", "program": "dft", "known_error": "In our tests of r²SCAN on three strongly magnetic metals, the net moment's fall with pressure was within 12% of the measured one in two of them, but three times too small in YFe₂, and in 29 crystals whose d ln m/d ln V was 1 or more, another meta-GGA found no magnetic order in half, and typically differed by a factor of two in the rest."}, "notes": ["The values leave out spin–orbit coupling.", "The remaining notes are on the crystal's structure and ground state.", "r²SCAN leaves the 4f electron of trivalent Ce at the Fermi level, which can make an insulator a metal. A partly filled 4f shell has several states in r²SCAN, and a calculation can end in one that is up to 0.1 eV per atom above the lowest.", "r²SCAN can give a metal moments that are too large, or that the real one lacks, and can choose the wrong order."], "values": {"log_moment_slope_with_log_volume": -0.01, "hydrostatic_bulk_modulus_GPa": 50.2}, "structure": {"cell": {"a": 5.023, "c": 7.497}, "sites": [["Ce", "2a", 0, 0, 0], ["Cd", "2c", "1/3", "2/3", 0.25], ["Tl", "2d", "1/3", "2/3", 0.75]], "relaxed_in": "r²SCAN", "starting_structure": "a calculated one from the Materials Project"}, "ground_state": {"method": "r²SCAN", "program": "dft", "energy_above_hull_meV_per_atom": 45, "magnetic_order": "antiferromagnetic"}, "notes_on_the_results": {"notes": ["With 2% less and more volume (steps of 0.02 in ln V), and the shape and atoms relaxed, in the same magnetic order, the pressure changes by +1.05 and −0.96 GPa, which is a bulk modulus of 50.2 GPa. Each 1% of volume changes a by 0.20% and c by 0.61%.", "The integral of the spin density's size, which is 0.53 μB per atom, changes by −0.04% when squeezed and by −0.07% when stretched, so d ln m/d ln V is −0.01.", "The remaining notes are on the crystal's structure and ground state.", "The crystal lies 45 meV per atom above another structure of this formula, one from OQMD in space group P6_3mc."]}, "run_times": {"this_property": ["r²SCAN relaxation in a fixed cell, 6 runs (12 atoms, 280 k-points, spin-polarised): from 89 s (1 step) to 3.1 min (3 steps) on 16 vCPUs (AMD EPYC), summing to 14 min."]}}